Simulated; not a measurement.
{"subject": "A step of wet etching: the Ge–Ge bond of GeH₂(OH)–GeH₃, attacked in water by OH⁻, with 3 further water molecules", "context": "The cluster is a free molecule that stands for one site of germanium, with no lattice to hold it. The etchant is met in TMAH, KOH and ammonia baths. Clusters and etchants are crossed systematically, so this needn't be a workable etch, and one step's rate isn't a film's etch rate.", "cluster_smiles": "[OH][GeH2:1][GeH3:2]", "etchant_smiles": "[OH-:3]", "numbered_atoms": "1 is the centre, 2 leaves it, and 3 or an atom like it attacks. Protons on N, O, S and halogens are free to move, so the names are of the starting forms.", "total_charge": -1, "method": {"search": "A learned potential (OrbMol-v2), with a correction for the solvent that we fitted to DFT, searched at random for the complexes, intermediates and saddles, with protons passing directly or by way of the other molecules. It kept only paths on which the named etchant breaks the named bond, though a water may bind the centre too, and which leave the cluster's other bonds whole. So an attack by another of the molecules, on another bond or on a capping group may be faster. Most of that search ran on a quicker network that we taught to copy the potential, which then refined the lowest. All structures are closed shells, so no path by way of radicals, or of the solid's own electrons and holes, was searched.", "structures_and_vibrations": "B3LYP-D4 in PySCF, in a C-PCM continuum of water with SMD's radii (but at least 2 Å for metals), then converged the lowest candidates, followed each saddle downhill to both its ends by relaxations in short steps, and gave the vibrations, by differences of its forces. Its basis is def2-SVP on H to F, and def2-TZVP on heavier atoms without the main groups' f functions, with diffuse functions on N, chalcogens and halogens. Every structure, vibration and energy here is from DFT or beyond. ", "energies": "Final energies are single points by PySCF, in the def2-TZVPD basis with density fitting, in SMD's continuum of water at 25 °C, with SMD18's radii for Br and I and at least 2 Å for each metal. Elements past Kr have def2's scalar-relativistic core potentials, and there is no other relativity, no spin–orbit coupling and no counterpoise correction. The second continuum is C-PCM, with 1.2 times the van der Waals radii (1.32 Å for H, and at least 2.4 Å for metals) and no surface tensions. The values in a vacuum are on the same structures. There most ions with two or more negative charges don't bind their last electrons, which only the basis holds in. CCSD(T) is a composite estimate of its basis limit in a vacuum, with ωB97M-V's solvation energy added: Hartree–Fock in quadruple zeta, MP2's correlation extrapolated from triple and quadruple zeta (both by PySCF), and Psi4's DLPNO-CCSD(T) less its local MP2 in triple zeta, with its normal cut-offs, but for a tight one on pairs and looser ones on triples. The bases are jun-cc-pV(n+d)Z for H, B to F and Al to Cl, cc-pwCVnZ for the d block, and aug-cc-pwCVnZ less its highest diffuse shell for the heavier p block, with core potentials from Cu on. The d block's outer cores and the heavier p block's d shells are correlated, and other cores are frozen. On 14 small reactions of ours, the local approximation was 0.014 eV (0.6% of their mean size) from canonical CCSD(T) on average, and at most 0.04 eV (3%), and bound every complex a little too weakly.", "charges_and_bond_orders": "Charges, Wiberg's bond orders (both in intrinsic atomic orbitals) and frontier levels are ωB97M-V's in SMD. Atoms are numbered by their lines in that point's own structure, and angles are in degrees.", "free_energies": "A free energy adds to each method's energy the zero-point and thermal terms of a rigid rotor and harmonic oscillator, with Grimme's free-rotor entropy for soft modes, at 1 mol/L. Each state is the lowest arrangement that was found for it, with no symmetry number or entropy of conformers, so values are for one bond. Changes of conformer and of hydrogen bonds, the moves of protons away from an intermediate's centre or within the reactants' and products' complexes, and a metal's uptake of water are all taken to be fast.", "barriers_and_rates": "The barrier is the largest rise in free energy along the path, from the separate reactants, their complex, or any intermediate that is reached before that rise's top. B3LYP-D4, with estimated thermal terms, judges which minima off the path are so reached. But where such a minimum seemed deep enough to raise the barrier, and its way in lay within about 30 kJ/mol of that top, ωB97M-V at 25 °C settles it for all methods. Every method's barrier is along the path that is lowest by ωB97M-V, which needn't be its own lowest. Rates are Eyring's, with no tunnelling or recrossing. The continuum is that of pure water at 25 °C at every temperature, which is a rough stand-in for a hot or concentrated bath, and its own entropy is counted in the energy. Bringing molecules together costs a gas's entropy here, so a barrier from the separate reactants probably grows too fast with temperature, by roughly 15 kJ/mol in 100 K, and these rates give no reliable activation energy."}, "known_errors": "These calculations missed their check against measurements, in every method. On 31 measured rates of molecules in water, ωB97M-V's barriers are 13 kJ/mol (17%) off on average, which is over a hundredfold in rate. It orders 49 of 53 clearly different pairs of molecules' rates rightly, but its differences are about as far off as the measured ones are large. Against 19 etch rates of Si, Ge and their compounds, each taken as one site's barrier, it's 27 kJ/mol (30%) off, and orders only 16 of 21 clear pairs rightly, so it doesn't predict selectivities. Its 22 activation energies are 30 kJ/mol (51%) too low on average. No molecule tested an oxidation, fluoride's attack on Si, or any bond of Si or Ge but Si–O, and nothing tested HfO₂, ZrO₂, a low-k film or any III–V compound but AlN. For bonds of Ge, ωB97M-V rightly makes SiGe slower than Si in TMAH, but with a barrier 40 kJ/mol (46%) too high. That of Ge in H₂O₂ is 57 (83%) too high, which wrongly makes it slower than Si there, though it really etches far faster. Water's own path also runs in such a bath, so a barrier above water's doesn't mean that this etchant slows the step. In our own tests, three new searches in place of the one, with an earlier and less thorough way of following them up, moved 102 barriers by 4 kJ/mol (6%) on average, 13 of them by over 10, and by at most 26. Converging and vibrating the structures again in a triple-zeta basis on every atom moved 21 smaller cases' barriers by 1.2 kJ/mol (1.4%) on average, and by at most 4. The forces leave out the grid's response. Adding it, on a finer grid, moved 34 structures' free energies by 0.3 kJ/mol on average (0.4% of a typical barrier), and by at most 3.", "separate_reactants": {"about": "The zero of every level is the cluster alone at 1 mol/L, and the etchant together with its waters at 1 mol/L, each in the continuum.", "cluster": {"centre": "Ge2", "centre's_charge": 0.71, "centre's_neighbours": [{"atoms": "Ge2–Ge3", "group": "GeH₃, which leaves", "length_ang": 2.438, "bond_order": 0.96, "charge": 0.25}, {"atoms": "Ge2–O1", "group": "OH", "length_ang": 1.837, "bond_order": 0.73, "charge": -0.9, "hydrogen_bonds_accepted": 0, "angle_from_the_leaving_atom": 110}, {"atoms": "Ge2–H5", "group": "H", "length_ang": 1.545, "bond_order": 0.93, "charge": -0.11, "angle_from_the_leaving_atom": 113}, {"atoms": "Ge2–H6", "group": "H", "length_ang": 1.539, "bond_order": 0.95, "charge": -0.1, "angle_from_the_leaving_atom": 114}], "highest_filled_eV": -9.608, "lowest_empty_eV": 1.107}, "etchant_with_its_waters": {"molecules": "OH⁻ + 3 H₂O", "highest_filled_eV": -9.85}}, "mechanism": "associative: the centre takes a new group, and the bond breaks afterwards", "lowest_path_found": [{"point": "the reactants' complex", "molecules": "Ge₂H₅O⁻ + 4 H₂O", "free_energy_at_25_C_kJ_per_mol": {"ωB97M-V": 16.4, "PBE0-D3(BJ)": 11.5, "r²SCAN-D4": 7.4, "LC-ωPBE-D3(BJ)": 18.2, "ωB97M-V in C-PCM": 8.5}, "energy_without_thermal_terms_by_ωB97M-V_kJ_per_mol": -43.9, "centre": "Ge2", "centre's_charge": 0.69, "centre's_neighbours": [{"atoms": "Ge2–Ge3", "group": "GeH₃, which leaves", "length_ang": 2.445, "bond_order": 0.95, "charge": 0.21}, {"atoms": "Ge2–O1", "group": "O", "length_ang": 1.779, "bond_order": 0.87, "charge": -0.96, "hydrogen_bonds_accepted": 3, "angle_from_the_leaving_atom": 110}, {"atoms": "Ge2–H9", "group": "H", "length_ang": 1.554, "bond_order": 0.91, "charge": -0.13, "angle_from_the_leaving_atom": 110}, {"atoms": "Ge2–H10", "group": "H", "length_ang": 1.554, "bond_order": 0.91, "charge": -0.13, "angle_from_the_leaving_atom": 110}], "imaginary_modes_counted_as_real_per_cm": ["4i"]}, {"point": "saddle 1", "what": "Between the two ends of its descents, Ge2–O4 forms and H18 moves from O4 to O6.", "unstable_mode_per_cm": "761i", "that_mode_mostly_changes": ["O6–H18", "O4–H18"], "free_energy_at_25_C_kJ_per_mol": {"ωB97M-V": 39.8, "PBE0-D3(BJ)": 41.5, "r²SCAN-D4": 33.7, "LC-ωPBE-D3(BJ)": 44.0, "ωB97M-V in C-PCM": 34.4}, "energy_without_thermal_terms_by_ωB97M-V_kJ_per_mol": -17.2, "centre": "Ge2", "centre's_charge": 0.67, "centre's_neighbours": [{"atoms": "Ge2–Ge3", "group": "GeH₃, which leaves", "length_ang": 2.433, "bond_order": 0.96, "charge": 0.24}, {"atoms": "Ge2–O1", "group": "OH", "length_ang": 1.924, "bond_order": 0.57, "charge": -0.91, "hydrogen_bonds_accepted": 1, "angle_from_the_leaving_atom": 100}, {"atoms": "Ge2–O4", "group": "OH₂", "length_ang": 2.398, "bond_order": 0.22, "charge": -0.87, "hydrogen_bonds_accepted": 0, "angle_from_the_leaving_atom": 85}, {"atoms": "Ge2–H9", "group": "H", "length_ang": 1.54, "bond_order": 0.93, "charge": -0.11, "angle_from_the_leaving_atom": 117}, {"atoms": "Ge2–H10", "group": "H", "length_ang": 1.531, "bond_order": 0.94, "charge": -0.1, "angle_from_the_leaving_atom": 122}], "other_changing_bonds": [{"atoms": "O4–H18", "length_ang": 1.176, "bond_order": 0.47}, {"atoms": "O6–H18", "length_ang": 1.257, "bond_order": 0.4}], "other_imaginary_modes_counted_as_real_per_cm": ["11i"]}, {"point": "intermediate 1", "what": "an adduct", "molecules": "Ge₂H₇O₂⁻ + 3 H₂O", "free_energy_at_25_C_kJ_per_mol": {"ωB97M-V": 32.7, "PBE0-D3(BJ)": 37.2, "r²SCAN-D4": 30.9, "LC-ωPBE-D3(BJ)": 40.0, "ωB97M-V in C-PCM": 24.4}, "energy_without_thermal_terms_by_ωB97M-V_kJ_per_mol": -38.3, "centre": "Ge2", "centre's_charge": 0.69, "centre's_neighbours": [{"atoms": "Ge2–Ge3", "group": "GeH₃, which leaves", "length_ang": 2.441, "bond_order": 0.95, "charge": 0.21}, {"atoms": "Ge2–O1", "group": "OH", "length_ang": 2.051, "bond_order": 0.43, "charge": -0.93, "hydrogen_bonds_accepted": 1, "angle_from_the_leaving_atom": 93}, {"atoms": "Ge2–O4", "group": "OH", "length_ang": 2.055, "bond_order": 0.43, "charge": -0.93, "hydrogen_bonds_accepted": 1, "angle_from_the_leaving_atom": 91}, {"atoms": "Ge2–H9", "group": "H", "length_ang": 1.538, "bond_order": 0.92, "charge": -0.12, "angle_from_the_leaving_atom": 124}, {"atoms": "Ge2–H10", "group": "H", "length_ang": 1.545, "bond_order": 0.92, "charge": -0.12, "angle_from_the_leaving_atom": 118}]}, {"point": "saddle 2", "what": "Between the two ends of its descents, Ge2–Ge3 breaks.", "unstable_mode_per_cm": "54i", "that_mode_mostly_changes": ["Ge2–Ge3"], "free_energy_at_25_C_kJ_per_mol": {"ωB97M-V": 66.7, "PBE0-D3(BJ)": 72.2, "r²SCAN-D4": 69.7, "LC-ωPBE-D3(BJ)": 87.9, "ωB97M-V in C-PCM": 55.7}, "energy_without_thermal_terms_by_ωB97M-V_kJ_per_mol": 0.5, "centre": "Ge2", "centre's_charge": 1.09, "centre's_neighbours": [{"atoms": "Ge2–Ge3", "group": "GeH₃, which leaves", "length_ang": 3.223, "bond_order": 0.23, "charge": -0.34}, {"atoms": "Ge2–O1", "group": "OH", "length_ang": 1.851, "bond_order": 0.67, "charge": -0.86, "hydrogen_bonds_accepted": 1, "angle_from_the_leaving_atom": 171}, {"atoms": "Ge2–O7", "group": "OH", "length_ang": 1.83, "bond_order": 0.69, "charge": -0.86, "hydrogen_bonds_accepted": 1, "angle_from_the_leaving_atom": 81}, {"atoms": "Ge2–H9", "group": "H", "length_ang": 1.526, "bond_order": 0.9, "charge": -0.1, "angle_from_the_leaving_atom": 75}, {"atoms": "Ge2–H10", "group": "H", "length_ang": 1.529, "bond_order": 0.91, "charge": -0.1, "angle_from_the_leaving_atom": 84}]}, {"point": "intermediate 2", "what": "an intermediate with the bond broken and a new group on the centre", "molecules": "GeH₄O₂ + GeH₃⁻ + 3 H₂O", "free_energy_at_25_C_kJ_per_mol": {"ωB97M-V": 51.2, "PBE0-D3(BJ)": 55.7, "r²SCAN-D4": 50.6, "LC-ωPBE-D3(BJ)": 72.9, "ωB97M-V in C-PCM": 41.9}, "energy_without_thermal_terms_by_ωB97M-V_kJ_per_mol": -17.5, "centre": "Ge2", "centre's_charge": 1.16, "centre's_neighbours": [{"atoms": "Ge2–Ge3", "group": "GeH₃, which leaves", "length_ang": 4.225, "bond_order": 0, "charge": -0.39}, {"atoms": "Ge2–O1", "group": "OH", "length_ang": 1.8, "bond_order": 0.78, "charge": -0.91, "hydrogen_bonds_accepted": 0, "angle_from_the_leaving_atom": 97}, {"atoms": "Ge2–O7", "group": "OH", "length_ang": 1.815, "bond_order": 0.74, "charge": -0.86, "hydrogen_bonds_accepted": 1, "angle_from_the_leaving_atom": 50}, {"atoms": "Ge2–H9", "group": "H", "length_ang": 1.528, "bond_order": 0.93, "charge": -0.1, "angle_from_the_leaving_atom": 152}, {"atoms": "Ge2–H10", "group": "H", "length_ang": 1.534, "bond_order": 0.9, "charge": -0.12, "angle_from_the_leaving_atom": 68}]}, {"point": "saddle 3", "what": "Between the two ends of its descents, H8 moves from O1 to Ge3.", "unstable_mode_per_cm": "1338i", "that_mode_mostly_changes": ["O1–H8", "Ge3–H8"], "free_energy_at_25_C_kJ_per_mol": {"ωB97M-V": 78.4, "PBE0-D3(BJ)": 75.3, "r²SCAN-D4": 62.2, "LC-ωPBE-D3(BJ)": 87.6, "ωB97M-V in C-PCM": 63.5}, "energy_without_thermal_terms_by_ωB97M-V_kJ_per_mol": 33.0, "centre": "Ge2", "centre's_charge": 1.14, "centre's_neighbours": [{"atoms": "Ge2–Ge3", "group": "GeH₄, which leaves", "length_ang": 4.176, "bond_order": 0, "charge": -0.06}, {"atoms": "Ge2–O1", "group": "O", "length_ang": 1.779, "bond_order": 0.83, "charge": -0.91, "hydrogen_bonds_accepted": 3, "angle_from_the_leaving_atom": 42}, {"atoms": "Ge2–O4", "group": "OH", "length_ang": 1.816, "bond_order": 0.74, "charge": -0.92, "hydrogen_bonds_accepted": 0, "angle_from_the_leaving_atom": 106}, {"atoms": "Ge2–H9", "group": "H", "length_ang": 1.541, "bond_order": 0.9, "charge": -0.14, "angle_from_the_leaving_atom": 142}, {"atoms": "Ge2–H10", "group": "H", "length_ang": 1.537, "bond_order": 0.91, "charge": -0.13, "angle_from_the_leaving_atom": 72}], "other_changing_bonds": [{"atoms": "O1–H8", "length_ang": 1.313, "bond_order": 0.33}, {"atoms": "Ge3–H8", "length_ang": 1.785, "bond_order": 0.62}], "other_imaginary_modes_counted_as_real_per_cm": ["42i"]}, {"point": "the products' complex", "molecules": "GeH₃O₂⁻ + GeH₄ + 3 H₂O", "free_energy_at_25_C_kJ_per_mol": {"ωB97M-V": 13.0, "PBE0-D3(BJ)": 23.4, "r²SCAN-D4": 11.4, "LC-ωPBE-D3(BJ)": 17.5, "ωB97M-V in C-PCM": 17.3}, "energy_without_thermal_terms_by_ωB97M-V_kJ_per_mol": -44.4, "centre": "Ge2", "centre's_charge": 1.13, "centre's_neighbours": [{"atoms": "Ge2–Ge3", "group": "GeH₄, which leaves", "length_ang": 4.622, "bond_order": 0, "charge": 0.38}, {"atoms": "Ge2–O1", "group": "O", "length_ang": 1.745, "bond_order": 0.97, "charge": -1.03, "hydrogen_bonds_accepted": 2}, {"atoms": "Ge2–O4", "group": "OH", "length_ang": 1.849, "bond_order": 0.67, "charge": -0.87, "hydrogen_bonds_accepted": 1}, {"atoms": "Ge2–H9", "group": "H", "length_ang": 1.546, "bond_order": 0.89, "charge": -0.15}, {"atoms": "Ge2–H10", "group": "H", "length_ang": 1.542, "bond_order": 0.89, "charge": -0.14}], "imaginary_modes_counted_as_real_per_cm": ["43i"]}], "barrier": {"at_25_C_kJ_per_mol": {"ωB97M-V": 78.4, "PBE0-D3(BJ)": 75.3, "r²SCAN-D4": 69.7, "LC-ωPBE-D3(BJ)": 87.9, "ωB97M-V in C-PCM": 63.5}, "range_over_the_methods_kJ_per_mol": 24.4, "that_range_as_percent_of_ωB97M-V's_barrier": 31, "by_ωB97M-V_it_runs": "from the separate reactants to saddle 3", "its_parts_by_ωB97M-V_kJ_per_mol": {"energy_in_a_vacuum": -39.4, "the_continuum": 72.4, "zero_point_energy": -3.8, "thermal_enthalpy": 0.1, "minus_T_times_entropy": 49.1}, "the_same_rise_by_the_structures'_B3LYP-D4_kJ_per_mol": 82.7}, "rates": [{"celsius": 25, "barrier_by_ωB97M-V_kJ_per_mol": 78.4, "log10_of_the_rate_per_second_with_1_mol_per_L_of_etchant": {"ωB97M-V": -0.9, "PBE0-D3(BJ)": -0.4, "r²SCAN-D4": 0.6, "LC-ωPBE-D3(BJ)": -2.6, "ωB97M-V in C-PCM": 1.7}, "log10_of_the_dilute_rate_constant_from_the_separate_reactants_by_ωB97M-V_L_per_mol_s": -0.9}, {"celsius": 80, "barrier_by_ωB97M-V_kJ_per_mol": 88.0, "log10_of_the_rate_per_second_with_1_mol_per_L_of_etchant": {"ωB97M-V": -0.1, "PBE0-D3(BJ)": 0.3, "r²SCAN-D4": 1.1, "LC-ωPBE-D3(BJ)": -1.6, "ωB97M-V in C-PCM": 2.1}}], "net_reaction": {"about": "That bond's reaction with the neutral reagent, between separate molecules in the continuum with no explicit water, each at 1 mol/L but for water, which is pure. Against eight measured equilibria, ωB97M-V's net reactions are 28 kJ/mol (109%) too favourable for the four in which HF replaces a borate's OH, and 6 (47%) off on average for the rest.", "smiles": "O + [OH][GeH2][GeH3] >> [GeH4] + [OH][GeH2][OH]", "free_energy_at_25_C_kJ_per_mol": {"ωB97M-V": -19.7, "PBE0-D3(BJ)": -7.9, "r²SCAN-D4": -18.2, "LC-ωPBE-D3(BJ)": -16.3, "CCSD(T)": -14.8, "ωB97M-V in C-PCM": -21.2}, "energy_without_thermal_terms_by_ωB97M-V_kJ_per_mol": -4.1}, "other_saddles_or_held_points": {"about": "These are the structures' own B3LYP-D4 energies, with no thermal terms, above the reactants' complex. None is on the paths above.", "list": [{"between": ["the reactants' complex", "intermediate 2"], "is_a_saddle": true, "energy_kJ_per_mol": 80.9, "changing_bonds_ang": ["Ge–Ge 3.17"]}]}, "starts_in_the_search": 8682, "series": ["Ge–GeH₃, with H or OH on the centre, in which what changes is the number of OH groups on the centre", "MH₂(OH)–M′H₃, in which what changes is the elements M and M′", "GeH₂(OH)–GeH₃ with each etchant"], "structures_ang": {"the separate cluster": ["O 1.021 1.671 0.957", "Ge -0.526 0.808 0.470", "Ge 0.019 -1.160 -0.861", "H 1.632 1.067 1.407", "H -1.287 0.465 1.771", "H -1.271 1.908 -0.305", "H 0.928 -2.103 -0.048", "H -1.270 -1.915 -1.242", "H 0.755 -0.741 -2.148"], "the reactants' complex": ["O 0.067 -0.005 -0.305", "Ge 0.600 -1.698 -0.204", "Ge 0.150 -2.582 2.032", "O -1.368 0.785 -2.307", "O 1.840 1.877 -0.344", "O 0.237 3.094 -2.302", "O -1.404 0.810 1.707", "H -2.260 0.931 -1.960", "H -0.149 -2.541 -1.273", "H 2.120 -1.783 -0.514", "H 0.493 -4.085 2.143", "H -1.343 -2.414 2.401", "H 0.975 -1.835 3.104", "H -0.830 0.426 -1.517", "H 1.170 1.109 -0.288", "H 1.807 2.304 0.525", "H -0.400 2.348 -2.378", "H 0.858 2.780 -1.607", "H -0.840 0.470 0.939", "H -1.722 0.009 2.148"], "saddle 1": ["O -1.784 2.059 -0.420", "Ge -0.095 1.284 -0.921", "Ge 0.920 1.065 1.279", "O 1.807 0.038 -1.680", "O -1.165 -2.270 0.097", "O 1.333 -2.152 -0.733", "O -2.710 -0.119 1.060", "H -1.658 2.836 0.146", "H 0.462 2.395 -1.830", "H -0.753 0.103 -1.640", "H 0.256 2.048 2.270", "H 2.428 1.395 1.218", "H 0.769 -0.357 1.851", "H 2.635 0.369 -1.303", "H -1.208 -3.032 0.692", "H -0.196 -2.219 -0.198", "H 1.907 -2.271 0.037", "H 1.617 -1.022 -1.205", "H -2.129 -0.836 0.721", "H -2.436 0.686 0.559"], "intermediate 1": ["O -2.092 0.941 1.099", "Ge -0.122 0.471 1.424", "Ge -0.378 -1.765 0.477", "O 1.913 0.225 1.566", "O 0.432 1.038 -2.553", "O 2.583 0.116 -0.978", "O -2.175 0.729 -1.528", "H -2.674 0.285 1.513", "H 0.200 1.720 0.586", "H -0.271 0.628 2.953", "H 0.026 -1.820 -1.012", "H -1.836 -2.276 0.571", "H 0.518 -2.786 1.221", "H 2.134 -0.588 2.044", "H 1.120 0.700 -1.937", "H -0.434 0.893 -2.110", "H 2.378 0.145 0.010", "H 3.319 0.733 -1.101", "H -2.443 -0.181 -1.725", "H -2.197 0.792 -0.520"], "saddle 2": ["O -1.380 1.161 1.918", "Ge -1.477 0.195 0.342", "Ge -1.158 -1.584 -2.327", "O 2.037 1.233 0.172", "O 2.299 -1.448 -0.531", "O 1.175 1.405 2.827", "O -0.600 1.411 -0.707", "H -1.895 1.983 1.886", "H -0.665 -1.027 0.763", "H -2.969 0.092 0.025", "H -1.980 -2.906 -1.965", "H 0.270 -2.317 -2.337", "H -1.374 -1.692 -3.907", "H 1.860 1.272 1.140", "H 2.201 -0.499 -0.279", "H 1.535 -1.635 -1.104", "H 0.224 1.326 2.555", "H 1.350 0.612 3.356", "H 1.145 1.379 -0.219", "H -0.599 1.040 -1.608"], "intermediate 2": ["O -0.185 0.264 2.488", "Ge -0.182 -1.484 2.059", "Ge -1.096 -0.977 -2.036", "O 2.638 0.341 0.144", "O 0.876 2.009 -1.168", "O -1.332 1.741 0.469", "O 0.866 -1.697 0.592", "H -0.633 0.806 1.789", "H 0.540 -2.185 3.208", "H -1.600 -1.955 1.713", "H -1.934 -1.598 -3.250", "H -0.522 0.247 -2.910", "H -2.333 -0.121 -1.464", "H 2.034 -0.414 0.363", "H 0.521 1.450 -1.884", "H 1.539 1.432 -0.713", "H -1.857 1.117 -0.065", "H -0.538 1.909 -0.097", "H 2.879 0.723 1.002", "H 0.318 -1.609 -0.241"], "saddle 3": ["O 0.096 -0.501 -0.164", "Ge 1.736 -0.293 0.494", "Ge -0.081 -0.562 -3.256", "O 2.052 1.475 0.761", "O -1.723 1.141 0.850", "O 0.045 2.494 2.419", "O -1.303 -2.628 0.691", "H 0.037 -0.516 -1.476", "H 1.835 -1.022 1.848", "H 2.801 -0.703 -0.535", "H 1.158 -0.044 -4.074", "H -0.303 -1.965 -3.930", "H -1.235 0.266 -3.929", "H 1.400 1.857 1.394", "H -2.370 0.585 1.309", "H -1.056 0.498 0.457", "H 0.069 2.087 3.299", "H -0.672 2.012 1.932", "H -1.716 -2.343 1.519", "H -0.769 -1.840 0.391"], "the products' complex": ["O 1.486 -0.442 0.863", "Ge 2.158 -0.393 -0.746", "Ge -1.996 1.515 -0.070", "O 0.810 -0.424 -2.011", "O -0.908 -2.518 -1.321", "O -0.625 -1.850 1.379", "O 1.322 1.835 2.128", "H -0.639 2.035 -0.576", "H 2.948 0.912 -1.000", "H 2.937 -1.669 -1.127", "H -1.861 1.068 1.396", "H -3.041 2.642 -0.165", "H -2.446 0.325 -0.933", "H 0.286 0.393 -1.981", "H -0.895 -2.359 -0.349", "H -0.330 -1.799 -1.662", "H 0.206 -1.292 1.176", "H -1.311 -1.199 1.594", "H 0.521 2.262 1.792", "H 1.378 0.961 1.615"]}, "run_times": ["search by a learned potential (OrbMol-v2) plus a model of solvation, 2 runs (11 to 20 atoms): 298 to 1,234 s each on 16 vCPUs (AMD EPYC, Intel Xeon).", "convergence of saddles, with the descents to their ends, by B3LYP-D4 in C-PCM water, in PySCF, 4 runs (20 atoms): 334 to 548 s each on 8 vCPUs (AMD EPYC, Intel Xeon).", "relaxation of the lowest candidates by B3LYP-D4 in C-PCM water, in PySCF, 4 runs (20 atoms): 175 to 393 s each on 8 vCPUs (AMD EPYC).", "vibrations by B3LYP-D4 in C-PCM water, in PySCF, 7 runs (20 atoms): 345 to 648 s each on 16 vCPUs (AMD EPYC).", "search by a learned potential (OrbMol-v2) plus a model of solvation, 4 runs (3 to 9 atoms): 10 to 135 s each on 4 vCPUs (AMD EPYC).", "relaxation of the lowest candidates by B3LYP-D4 in C-PCM water, in PySCF, 5 runs (3 to 11 atoms): 17 to 108 s each on 4 vCPUs (AMD EPYC).", "vibrations by B3LYP-D4 in C-PCM water, in PySCF, 5 runs (3 to 11 atoms): 7 to 104 s each on 4 vCPUs (AMD EPYC).", "def2-TZVPD single points in PySCF, in four functionals in SMD water, and in ωB97M-V also in C-PCM and a vacuum, 12 runs (3 to 20 atoms): 18 to 421 s each on 4 vCPUs (AMD EPYC, Intel Xeon)."]}